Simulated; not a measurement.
{"formula": "La2Y9Sc", "space_group": "P4/mmm", "property": "a calculation that gave no result", "of": {"calculation": "the spins' linear response", "settings": {"transition": "Néel", "functional": "r2SCAN"}}, "method": {"name": "the spins' linear response, for the crystal as relaxed in r²SCAN", "program": "dft"}, "notes": ["The remaining notes are on the crystal's structure and ground state.", "r²SCAN can give a metal moments that are too large, or that the real one lacks, and can choose the wrong order."], "structure": {"cell": {"a": 5.087, "c": 15.604}, "sites": [["La", "2g", 0, 0, 0.3303], ["Y", "1c", 0.5, 0.5, 0], ["Y", "2e", 0, 0.5, 0.5], ["Y", "2h", 0.5, 0.5, 0.328], ["Y", "4i", 0, 0.5, 0.1599], ["Sc", "1a", 0, 0, 0]], "relaxed_in": "r²SCAN", "starting_structure": "a calculated one from the Alexandria database"}, "ground_state": {"method": "r²SCAN", "program": "dft", "energy_above_hull_meV_per_atom": 50, "magnetic_order": "antiferromagnetic"}, "notes_on_the_results": {"notes": ["The calculation in r²SCAN gave no ordering temperature. The response couldn't be completed, as happens where a moment dies on the finer mesh or the state is unstable, so there are no values."]}, "run_times": {"this_calculation": ["r²SCAN single point (24 atoms, 18 k-points, spin-polarised, light settings): 52 s on 4 vCPUs (AMD EPYC).", "r²SCAN single point with exchange couplings, stopped by an error (24 atoms, 128 k-points, spin-polarised): 16 min on 32 vCPUs (AMD EPYC).", "Together these used 8.5 vCPU-hours."]}}